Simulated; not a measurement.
{"formula": "La3Ir8Sn", "space_group": "R3m", "property": "optical response and colour of a metal", "method": {"name": "r²SCAN", "program": "dft", "known_error": "In our tests on 21 metals, its reflectance near 633 nm missed the measured one by 4 percentage points in the median, but by 19 to 28 in copper, TiN and AuAl₂, and in an earlier test by 38 in VN."}, "notes": ["The spectrum is that of independent particles, without local fields or spin–orbit coupling. The free electrons' damping isn't calculated, but taken as 0.1 eV. The transitions between bands are smeared by 0.1 eV, and their lifetimes, which would smooth peaks and dips, are left out.", "A reflectance is a flat surface's at normal incidence, and the colour is that of its mirror reflection in daylight. They and ε are means over polarisations. The film is free-standing and has that mean ε, and the sunlight is AM1.5G. The sphere is far smaller than the wavelength, and a value for a range is a mean over photon energy.", "r²SCAN misplaces the f levels of La, so the transitions from or to them are unreliable.", "The lowest plasmon is taken as the first energy at which ε₁ rises through zero with an ε₂ under 2, or under 5 if that zero is sharp. The strongest peak of energy loss can lie far higher. Over 8 eV ε₁ often grazes zero, so the plasmon can be many eV wide, and another zero could have counted. Its energy hasn't been tested against measurement."], "structure": {"cell": {"a": 5.434, "c": 26.398}, "sites": [["La", "3a", 0, 0, 0], ["La", "3a", 0, 0, 0.1274], ["La", "3a", 0, 0, 0.5081], ["Ir", "3a", 0, 0, 0.3133], ["Ir", "3a", 0, 0, 0.8139], ["Ir", "9b", 0.166, 0.834, 0.8987], ["Ir", "9b", 0.1672, 0.8328, 0.3969], ["Sn", "3a", 0, 0, 0.6343]], "relaxed_in": "r²SCAN", "starting_structure": "a calculated one from the Alexandria database"}, "values": {"unscreened_plasma_energy_of_free_electrons_eV": 2.37, "polarisation_of_plasmon_and_onset": "none, as they are those of the mean ε", "lowest_plasmon_eV": 13.15, "interband_onset_eV": null, "reflectance_percent": {"450 nm": 55, "550 nm": 63, "633 nm": 67, "650 nm": 68}, "permittivity_at_633_nm": {"ε1": -11, "ε2": 31}, "interband_ε2": {"0.5 eV": 80, "0.75 eV": 61, "1 eV": 60, "1.25 eV": 52, "1.5 eV": 53, "2 eV": 29, "3 eV": 16, "5 eV": 10}, "plasmonic_quality_−ε1/ε2_at_633_nm": 0.35, "colour_CIELAB": {"L*": 83, "a*": 1, "b*": 7, "C*": 7}, "sunlight_absorbed_by_an_opaque_piece_percent": 35, "daylight_through_a_10_nm_film_percent": 17, "width_of_hyperbolic_range_eV": 0.0, "absorption_of_a_small_sphere_in_water_um2_per_um3": {"400 to 700 nm": 13, "700 to 1350 nm": 2.7}, "mean_interband_ε2_from_800_to_2500_nm": 59}, "ground_state": {"method": "r²SCAN", "program": "dft", "energy_above_hull_meV_per_atom": 83, "magnetic_order": "none"}, "notes_on_the_results": {"notes": ["The free electrons' plasma energy is 2.37 eV (2.4 across c and 2.3 along c). The mean ε₁ first rises through zero at 0.42 eV, but with an ε₂ of 104 that is too damped to count as a plasmon. The lowest zero that is sharp, or has little loss, is the plasmon at 13.15 eV.", "The mean ε₂ of the transitions between bands is already over 1 at 0.3 eV, the lowest energy that is looked at, so no onset is given. A clear window, in which it stays under 1 just above the plasmon, is looked for only where the plasmon lies under 5 eV.", "At 633 nm, depending on the polarisation, it reflects 66% across c and 69% along c, a contrast of 3 points.", "The absorption of a small sphere of it in water has no strong, clear peak between 0.5 and 5 eV, but rises to 51 μm² per μm³ by 5 eV. The sphere's plasmon needs ε₁ near −3.5 and a small ε₂.", "From 0.36 eV to 0.45 eV, ε₁ is negative for one polarisation and positive for another. But to count as hyperbolic it has to be larger in size than ε₂ in both, and no such range is 0.05 eV wide. Within that stretch it comes nearest at 0.43 eV, where ε is 2.8 + 105i across c and −3.4 + 92i along c."]}, "run_times": {"this_property": ["r²SCAN single point with independent-particle optics (12 atoms, 256 k-points, 235 bands, k·p interpolation between the k-points): 2.0 min on 4 vCPUs (AMD EPYC)."]}}